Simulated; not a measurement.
{"material": "amorphous Ti₅₁Nb₃₉Si₁₀ oxide", "nominal_atomic_percent": {"Nb": 12.21, "O": 68.7, "Si": 3.13, "Ti": 15.96}, "how_its_cells_were_made": "The learned potential PET-MAD-S 1.6 cooled 6 melts of about 98 atoms (starting temperature 3200 to 3600 K) at 70 to 79 K/ps, with its pressure corrected to DFT's, to 45% of their starting temperature, and then to 300 K in a few ps. VASP, in r²SCAN+rVV10 without spin, then relaxed each glass's atoms and volume at 0 K. Springs kept the hot anions from pairing. So fast a quench leaves more disorder than a real glass has, and the composition may really crystallise or unmix.", "cell": "Number 2 of 6. One cell's values scatter about the glass's.", "atoms_in_the_cell": {"Nb": 12, "O": 68, "Si": 3, "Ti": 16}, "structure": {"method": "A learned potential's quench, last relaxed in r²SCAN+rVV10 by our DFT code.", "cubic_cell_side_angstrom": 10.979, "positions_angstrom": {"Nb": [[9.25, 7.01, 10.74], [10.82, 9.58, 10.21], [5.35, 4.12, 3.59], [3.02, 6.53, 5.87], [5.85, 8.5, 10.56], [4.76, 4.48, 8.5], [6.27, 2.26, 6.73], [0.53, 9.61, 2.84], [10.54, 6.08, 2.85], [6.5, 7.08, 4.63], [4.45, 10.57, 6.38], [0.4, 3.09, 1.73]], "O": [[2.52, 8.0, 6.93], [9.5, 9.76, 2.72], [9.88, 4.37, 1.99], [7.47, 0.68, 10.54], [3.06, 0.97, 3.73], [9.06, 2.75, 9.01], [2.48, 0.33, 6.28], [5.56, 9.26, 6.97], [3.43, 10.19, 8.26], [7.2, 1.49, 2.02], [10.1, 0.25, 9.78], [6.79, 9.57, 1.02], [7.47, 7.46, 6.27], [6.12, 5.75, 8.08], [4.44, 7.91, 9.05], [9.16, 8.94, 0.23], [5.95, 4.81, 10.52], [7.05, 8.21, 9.12], [1.25, 3.87, 8.34], [5.62, 0.81, 5.6], [0.47, 10.06, 0.93], [5.0, 7.0, 5.84], [4.79, 2.66, 2.57], [6.85, 4.36, 2.16], [5.45, 6.29, 3.05], [0.58, 10.74, 4.29], [3.54, 5.5, 7.53], [2.31, 2.49, 1.38], [2.45, 9.67, 2.62], [9.96, 1.91, 1.19], [3.41, 3.83, 9.97], [7.2, 5.34, 4.6], [2.87, 7.16, 4.1], [3.74, 4.8, 4.33], [10.21, 3.6, 6.18], [2.46, 6.95, 1.4], [7.25, 7.09, 0.49], [1.99, 2.83, 5.68], [0.61, 2.32, 3.4], [6.0, 3.14, 4.97], [2.46, 1.29, 9.23], [0.38, 7.78, 3.27], [9.84, 5.66, 4.46], [4.98, 10.21, 10.44], [0.79, 3.82, 10.91], [0.06, 6.61, 0.59], [8.69, 5.58, 9.67], [4.86, 10.81, 2.23], [9.08, 7.02, 1.99], [4.59, 3.27, 7.1], [1.74, 8.37, 10.31], [8.05, 3.25, 0.19], [7.89, 1.12, 7.08], [1.96, 5.91, 9.87], [4.12, 4.85, 1.58], [5.16, 0.94, 7.98], [7.86, 3.53, 6.66], [0.94, 9.82, 8.53], [0.02, 1.32, 7.25], [4.16, 9.77, 4.64], [1.37, 5.61, 5.87], [4.81, 7.28, 0.53], [1.27, 5.0, 2.71], [10.22, 7.84, 9.38], [7.17, 8.43, 3.55], [6.38, 3.13, 8.67], [8.64, 3.02, 3.91], [4.86, 1.68, 0.0]], "Si": [[3.68, 10.5, 3.26], [1.59, 6.93, 0.07], [1.82, 4.28, 9.77]], "Ti": [[1.63, 1.32, 4.68], [8.96, 1.55, 10.51], [8.68, 4.27, 5.13], [2.94, 5.88, 2.8], [1.52, 0.46, 7.87], [7.55, 4.12, 9.69], [4.19, 0.67, 9.45], [3.91, 3.02, 0.97], [6.22, 7.56, 7.57], [2.79, 8.55, 8.66], [8.23, 8.77, 2.03], [6.09, 0.43, 0.99], [5.86, 5.88, 1.11], [0.99, 3.98, 6.55], [9.31, 2.19, 7.3], [8.16, 3.02, 2.1]]}}, "density": {"method": "The volume that VASP's r²SCAN+rVV10 gave after the learned potential's quench.", "known_error": "It was 4% from the measured density (root mean square) in 45 oxide glasses and dense films.", "g_per_cm3": 3.83}, "thermal_conductivity": {"method": "Calculated by the harmonic theory of Allen and Feldman, in r²SCAN+rVV10 without spin, by our plane-wave PAW DFT code. That relaxed the cell's atoms again at its volume, to 0.003 eV/Å, and found its force constants by perturbation theory, at 500 eV and Γ. They were interpolated to 4×4×4 wavevectors, with the long-ranged forces of the Born charges. A mode's diffusivity sums its couplings to the others by the heat flux, and we gave that sum's delta function a Gaussian's standard deviation of 1.2 meV, which is four spacings of the lower half of the modes. The modes have Bose–Einstein statistics, and the structure is frozen at every temperature. Anharmonicity, the long free paths of sound waves, any electrons' heat and a film's interfaces are left out.", "known_error": "It usually reads low, and it failed its check on films. For about 55 bulk oxide glasses at room temperature, it gave a median 0.8 of the measured value, and 0.65 to 1.1 for eight in ten. About a quarter of those were measured as diffusivities, which we multiplied by our own heat capacities. For 19 oxide and nitride films the median was 0.8 too, but that range was 0.5 to 1.6, and it predicted the changes between one laboratory's films no better than assuming none. In–Zn and In–Ga–Zn oxides read 0.45 to 0.75, and no oxide of Hf or Zr could be checked. Other temperatures are nearly unchecked, and the cold values can be much lower still, as Si₃N₄'s was at 100 K.", "at_300_k_w_per_m_k": 0.898, "along_x_y_and_z_at_300_k_w_per_m_k": [0.891, 0.879, 0.923], "by_temperature_w_per_m_k": {"100 K": 0.427, "150 K": 0.605, "200 K": 0.734, "250 K": 0.828, "300 K": 0.898, "400 K": 0.988, "500 K": 1.04, "600 K": 1.07}}, "dielectric_response": {"method": "Perturbation theory in r²SCAN+rVV10 by our DFT code, on a shifted 2×2×2 mesh, with the ions' part from the harmonic modes at Γ. One soft mode can dominate that part in a cell.", "known_error": "These weren't themselves checked against measurements. In 356 oxide cells both constants were a median 2% above those of a method in VASP, whose static constant erred by about 25% against measured oxides. That one was 1.6 to 1.8 times too high for five of nine films with much La or Zr, and only 0.4 to 0.6 of the four highest measured constants, those of Nb₂O₅, SrTa₂O₆, LaLuO₃ and a bismuth borate.", "electronic_dielectric_constant": 4.58, "static_dielectric_constant": 23.4, "mean_born_charges_e": {"Nb": 6.13, "O": -2.49, "Si": 4.17, "Ti": 5.22}}, "run_times": ["r²SCAN+rVV10 relaxation, perturbation theory with a field and Allen–Feldman sums in our DFT code (99 atoms): 554 s on 16 vCPUs (AMD EPYC)."]}